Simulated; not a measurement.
{"formula": "AcCoRhO6", "space_group": "P312", "property": "magnetic ordering temperature, exchange couplings and magnons", "method": {"name": "r²SCAN+U (U = 2.3 eV on Co) fit to collinear orders' energies, with a classical Monte Carlo", "program": "The DFT code and UppASD 6.0.2", "known_error": "On oxides and fluorides with a U it was mostly too low, and came within a quarter of the measured ordering temperature for 7 of 9 in our first test but only 1 of 11 in a second, where it gave 0.1 to 2 times the measured one, and it was far too high for a ferromagnetic iodide."}, "notes": ["The couplings are from the energies of collinear orders, with the relaxed crystal held. 16 runs were made, in cells of up to 36 atoms. The k-meshes have 36 to 108 points.", "The magnons are from linear spin-wave theory without anisotropy.", "The Curie–Weiss temperature is much rougher than an ordering temperature, and can have the wrong sign where couplings compete.", "A coupling's neighbours are the number of such pairs that an atom of its first site has, on average.", "With the same couplings, quantum spins S would have mean-field and Curie–Weiss temperatures (S + 1)/S times as large as these classical ones.", "With a U the couplings and magnons may still be too strong. Classical spins order too low, which can hide that in the temperature.", "The values leave out spin–orbit coupling.", "The remaining notes are on the crystal's structure and ground state.", "The magnetic orders were compared without spin–orbit coupling, which is strong on Rh, and can change which is lowest.", "r²SCAN+U can choose the wrong magnetic order, or give one to a crystal that really has none."], "caution": "Some of these results are doubtful; see the notes after them.", "structure": {"cell": {"a": 5.053, "c": 5.357}, "sites": [["Co", "1a", 0, 0, 0], ["Rh", "1c", "1/3", "2/3", 0], ["Ac", "1f", "2/3", "1/3", 0.5], ["O", "6l", 0.0412, 0.3262, 0.8021]], "relaxed_in": "r²SCAN+U (U = 2.3 eV on Co)", "starting_structure": "a calculated one from the Alexandria database"}, "values": {"neel_temperature_K": 133, "mean_field_temperature_K": 170, "curie_weiss_temperature_K": 86, "model_keeps_the_order": true, "magnon_bandwidth_meV": 41, "fastest_magnon_speed_km_per_s": 8.3, "slowest_magnon_speed_km_per_s": 6.0, "mean_spins_with_what_they_induce_μB": {"Rh": 2.9}, "chief_couplings": [{"pair": "Rh–Rh", "distance_Å": 5.05, "neighbours": 6, "spins": "parallel", "J_meV": 5.52}, {"pair": "Rh–Rh", "distance_Å": 5.36, "neighbours": 2, "spins": "opposed", "J_meV": 1.24}, {"pair": "Rh–Rh", "distance_Å": 7.36, "neighbours": 6, "spins": "opposed", "J_meV": -1.67}, {"pair": "Rh–Rh", "distance_Å": 7.36, "neighbours": 6, "spins": "opposed", "J_meV": -0.55}]}, "ground_state": {"method": "r²SCAN+U", "program": "dft", "energy_above_hull_meV_per_atom": 73, "magnetic_order": "antiferromagnetic"}, "notes_on_the_results": {"notes": ["They are fitted to E = −Σ J e·e over pairs of unit vectors, so a positive J favours parallel spins. There are 5 couplings, out to 8.8 Å, which take in those of longer bonds. Of the couplings, 1 is too small to tell from none, and taken as none. The fit misses the energies by 0.62 meV per spin, where those energies span 31 meV per spin. So large a misfit could hide weak couplings that matter, so the results are rough.", "All of one atom's couplings add up to: Rh +44.0 meV. In such a sum each counts as positive where it favours this order. In the model, parallel spins lie 11 meV per spin above this order, with the structure held.", "In the model this order is stable against every small turn, so no spiral, canting or other order lies lower.", "The remaining notes are on the crystal's structure and ground state.", "The crystal has moments on Rh, which has no U, and in our tests on such compounds so narrow a gap in r²SCAN+U was typically a seventh of HSE06's."]}, "run_times": {"this_property": ["r²SCAN+U single point, 2 runs (18 atoms, 108 k-points, spin-polarised): 38 to 63 s each on 4 vCPUs (AMD EPYC).", "r²SCAN+U single point, 14 runs (spin-polarised): from 25 s (18 atoms, 72 k-points) to 87 s (36 atoms, 54 k-points) on 16 vCPUs (AMD EPYC), summing to 13 min.", "UppASD, classical Heisenberg Monte Carlo temperature scan with the model's ground state and spin waves (2 spins and 20 couplings per cell, supercells of some thousands of spins): 20 s on 16 vCPUs (AMD EPYC).", "Together these used 3.6 vCPU-hours."]}}